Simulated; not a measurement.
{"material": "amorphous Sb₆₀Se₂₀Te₂₀", "family": "selector and phase-change alloys", "design": {"base": "Sb", "second": "Se", "second_percent": 20, "third": "Te", "third_percent": 20, "fourth": null, "fourth_percent": 0}, "nominal_atomic_percent": {"Sb": 60.0, "Se": 20.0, "Te": 20.0}, "method": "One cell of this glass, which learned potentials quenched from the melt and DFT then relaxed. One cell's values scatter about the glass's. The melts were cooled under a load, which was chosen to bring six trial glasses near their measured densities. So fast a quench leaves more disorder than a real glass has, and the composition may really crystallise or unmix. VASP then calculated the cells in r²SCAN+rVV10 at one k-point, without spin. A cell counts as relaxed if no force is over 0.15 eV/Å. A learned potential proposes how the ions follow a strain or a field, and directions in which it slides are pinned. That can leave one cell's modulus a fifth too high. The moduli are Voigt's averages, an upper bound. Neighbours are counted within 0.4 Å of the sum of their covalent radii but not across four-membered rings, and their means are over the atoms. The mean bond length averages each kind of bond's median. The formation energy is from the elements' crystals and molecules, whose runs had their own cutoff and k-meshes, with no correction. The electrons' responses are plain r²SCAN's. The spectrum is of independent electrons on a finer mesh, with the empty bands raised by HSE06's shift. Tauc's line is fitted where α is 100,000 to 400,000 per cm. The index is at 1550 nm, from that spectrum alone. The index leaves out the defects' absorption, below the Tauc gap or under 0.25 eV in r²SCAN. A nearly gapless cell's index can be a fifth from the others'.", "check_against_measurements": {"summary": "Against measurements on chalcogenide films and glasses, this method's mean error, and its root-mean-square error in a change, were: density 3% low and 4% (32 cases, and 1 with no value); Young's modulus 14% low and 20% (32 cases); index 7% high and 11% (18 cases); dielectric constant κ 4% high and 24% (8 cases, and 2 with no value); Tauc gap 22% low and 29% (27 cases). Over amorphous materials of all sorts, they were 1% high and 2% for 50 bond lengths, and 1% high and 13% for 53 coordination numbers. Between like materials the Tauc gap did no better than predicting no change. There were too few cases to judge dielectric constant κ. No formation energy or thermal conductivity was compared.", "properties": {"density": {"bar": "met", "least_change_taken_as_resolved": "10%"}, "Young's modulus": {"bar": "missed, with an error in a change of 20%, against a bar of 13% and 44% for predicting no change", "least_change_taken_as_resolved": "22%"}, "refractive index": {"bar": "missed, with an error in a change of 11%, against a bar of 3.5% and 22% for predicting no change", "least_change_taken_as_resolved": "13%"}, "mean bond length": {"bar": "missed, with an error in a change of 2.7% among films, against a bar of 2% and 22% for predicting no change", "least_change_taken_as_resolved": "4%"}, "mean coordination number": {"bar": "missed, with an error in a change of 13% (15% among films), against a bar of 10% and 69% for predicting no change", "least_change_taken_as_resolved": "17%"}}, "failed": {"Tauc gap, between like materials": "an error in a change of 29%, against a bar of 9% and 24% for predicting no change"}}, "atoms_in_the_cell": {"Sb": 60, "Se": 20, "Te": 20}, "density_g_per_cm3": 5.789, "youngs_modulus_gpa": 20.493, "mean_coordination": 2.68, "mean_bond_length_angstrom": 2.82, "formation_energy_ev_per_atom": -0.001, "refractive_index": 5.123, "tauc_gap_ev": 0.436, "bulk_modulus_gpa": 17.492, "shear_modulus_gpa": 7.853, "hse06_gap_between_levels_at_gamma_ev": 0.683, "failures": ["It gave no response to a field. The electrons didn't reach self-consistency."], "structure_from_the_learned_potential": {"cubic_cell_side_angstrom": 14.573, "positions_angstrom": {"Sb": [[2.56, 9.461, 3.772], [4.562, 10.625, 11.374], [9.356, 5.149, 1.702], [5.328, 4.675, 11.814], [13.723, 1.21, 14.278], [11.669, 2.341, 11.811], [2.443, 14.236, 5.097], [0.379, 0.355, 2.163], [0.901, 7.286, 2.814], [7.22, 0.238, 2.491], [8.058, 1.942, 14.196], [1.376, 4.638, 12.296], [6.027, 2.637, 3.606], [12.224, 11.584, 3.166], [4.544, 1.899, 11.026], [4.623, 13.523, 2.096], [10.931, 2.8, 1.032], [2.674, 12.175, 7.453], [8.076, 3.852, 12.055], [10.71, 11.015, 9.009], [0.783, 7.815, 12.287], [0.065, 2.922, 3.393], [14.499, 13.416, 12.827], [7.002, 11.858, 7.713], [3.058, 1.343, 2.681], [2.95, 5.425, 3.655], [12.339, 13.589, 6.675], [9.906, 0.097, 12.762], [4.987, 7.716, 12.525], [5.572, 10.22, 1.419], [2.863, 10.529, 14.36], [12.806, 0.809, 9.583], [9.961, 3.421, 9.666], [9.264, 1.488, 6.14], [12.407, 5.138, 14.479], [7.25, 8.133, 0.356], [2.212, 3.981, 6.59], [8.691, 8.106, 2.91], [11.521, 8.963, 11.794], [5.136, 6.813, 2.343], [3.581, 9.723, 8.772], [12.772, 11.703, 14.369], [12.244, 8.31, 6.081], [7.201, 13.864, 11.812], [4.882, 0.757, 6.207], [3.613, 13.406, 11.186], [9.119, 6.875, 7.994], [11.789, 3.286, 3.73], [1.095, 12.952, 9.774], [10.176, 12.428, 5.084], [1.536, 7.724, 7.346], [13.439, 5.516, 8.879], [5.564, 5.93, 9.197], [11.423, 14.198, 0.668], [7.588, 10.799, 3.428], [7.533, 13.906, 5.233], [5.324, 0.928, 13.668], [1.066, 1.271, 9.326], [8.803, 12.003, 1.076], [6.278, 4.338, 1.285]], "Se": [[11.849, 6.007, 2.34], [6.603, 11.933, 14.233], [11.732, 11.575, 11.896], [4.922, 13.586, 8.307], [1.47, 4.65, 8.997], [3.214, 7.256, 10.659], [13.958, 12.865, 4.659], [13.04, 11.445, 8.051], [2.474, 13.378, 13.632], [4.482, 12.451, 4.487], [10.689, 5.964, 9.932], [5.628, 9.63, 7.217], [7.591, 4.819, 7.846], [10.6, 6.24, 5.922], [1.356, 10.339, 12.139], [13.438, 4.752, 11.444], [11.093, 0.74, 4.44], [4.374, 2.926, 7.634], [12.262, 9.026, 3.562], [6.808, 6.963, 4.333]], "Te": [[7.198, 7.758, 10.624], [13.732, 8.487, 9.853], [3.903, 3.3, 0.188], [9.785, 9.536, 0.059], [7.268, 1.369, 9.903], [7.295, 11.219, 10.596], [1.677, 1.836, 12.133], [12.204, 2.941, 7.806], [8.436, 3.729, 4.581], [13.104, 8.303, 14.07], [9.489, 10.066, 6.494], [14.299, 6.252, 5.525], [1.228, 11.272, 1.989], [3.861, 6.897, 5.957], [2.592, 7.638, 0.226], [9.413, 6.012, 13.519], [0.575, 4.505, 0.53], [9.693, 13.605, 8.753], [0.439, 1.719, 6.114], [0.81, 10.107, 5.94]]}}, "structure_relaxed_by_dft": {"cubic_cell_side_angstrom": 14.859, "positions_angstrom": {"Sb": [[2.556, 9.637, 3.837], [4.655, 10.807, 11.571], [9.607, 5.328, 1.799], [5.454, 4.579, 12.17], [14.114, 1.34, 14.574], [11.785, 2.198, 12.151], [2.615, 14.349, 5.15], [0.452, 0.252, 2.116], [0.913, 7.39, 2.946], [7.281, 0.719, 2.869], [8.2, 1.778, 14.417], [1.397, 4.716, 12.461], [6.351, 3.399, 3.671], [12.184, 11.691, 3.32], [4.815, 1.996, 11.072], [4.91, 14.026, 2.123], [10.942, 2.787, 1.265], [2.89, 12.531, 7.648], [8.263, 3.895, 12.43], [10.909, 11.292, 9.165], [0.774, 7.951, 12.617], [14.831, 2.712, 3.534], [14.833, 13.877, 13.054], [6.905, 11.954, 7.951], [3.073, 1.365, 2.6], [3.062, 5.609, 3.737], [12.518, 13.705, 6.677], [10.225, 14.833, 13.25], [5.031, 7.729, 12.793], [5.866, 10.717, 1.202], [2.896, 10.742, 14.659], [12.979, 0.741, 9.921], [10.018, 3.343, 10.002], [9.244, 1.765, 6.294], [12.602, 4.898, 14.814], [7.384, 8.404, 0.336], [2.045, 3.958, 6.703], [8.682, 8.398, 2.952], [11.843, 9.071, 12.05], [5.109, 7.178, 2.404], [3.455, 9.936, 9.068], [13.266, 12.032, 14.586], [12.545, 8.579, 6.296], [7.861, 14.365, 11.357], [4.598, 1.574, 5.624], [3.667, 13.55, 11.42], [9.494, 6.974, 8.431], [11.965, 3.166, 3.93], [1.18, 13.181, 9.941], [10.208, 12.601, 5.293], [1.452, 7.823, 7.424], [13.575, 5.523, 9.182], [5.748, 5.993, 9.54], [11.982, 14.52, 0.772], [7.831, 11.251, 3.299], [7.038, 14.826, 5.658], [5.832, 0.419, 13.29], [0.977, 1.221, 9.616], [9.309, 12.149, 0.94], [6.311, 4.785, 1.122]], "Se": [[12.112, 6.07, 2.286], [7.121, 12.328, 14.379], [12.213, 11.688, 12.206], [5.06, 13.726, 8.614], [1.389, 4.797, 9.058], [3.368, 7.39, 10.85], [14.065, 12.917, 4.6], [13.249, 11.649, 8.175], [2.466, 13.538, 13.876], [4.591, 12.689, 4.357], [10.918, 5.941, 10.391], [5.546, 9.745, 7.566], [7.885, 4.973, 8.193], [11.094, 6.354, 6.435], [1.368, 10.462, 12.464], [13.752, 4.72, 11.671], [10.949, 0.748, 4.554], [4.014, 2.677, 7.906], [12.379, 9.145, 3.758], [6.768, 7.371, 4.433]], "Te": [[7.371, 7.764, 11.025], [14.004, 8.568, 10.127], [4.299, 3.091, 0.204], [9.968, 9.568, 14.823], [7.311, 1.589, 9.507], [7.335, 11.437, 10.778], [1.855, 1.89, 12.274], [12.387, 2.887, 8.167], [8.826, 4.163, 4.755], [13.348, 8.334, 14.313], [9.821, 10.157, 6.68], [14.556, 6.416, 5.509], [1.279, 11.449, 2.036], [3.823, 6.943, 6.154], [2.621, 7.812, 0.215], [9.647, 5.979, 13.803], [0.658, 4.732, 0.352], [9.895, 13.842, 8.721], [0.389, 1.618, 6.16], [0.859, 10.267, 6.014]]}}, "run_times": ["melt and quench on a learned NEP in LAMMPS, and an anneal on PET-MAD-S 1.6, 6 runs (100 atoms): 727 to 1,732 s each on 4 vCPUs (AMD EPYC, Intel Xeon).", "r²SCAN+rVV10 relaxation in VASP, 6 runs (100 atoms): 741 to 1,430 s each on 16 vCPUs (AMD EPYC, Intel Xeon).", "r²SCAN response to a field in VASP (100 atoms): 2,835 s on 16 vCPUs (Intel Xeon).", "r²SCAN+rVV10 force constants in VASP (100 atoms): 581 s on 16 vCPUs (AMD EPYC).", "r²SCAN+rVV10 elastic constants in VASP, 6 runs (100 atoms): 1,071 to 1,550 s each on 16 vCPUs (AMD EPYC, Intel Xeon).", "HSE06 levels in VASP, 4 runs (100 atoms): 186 to 227 s each on 16 vCPUs (AMD EPYC).", "r²SCAN optical spectrum in VASP, 4 runs (100 atoms): 560 to 883 s each on 16 vCPUs (AMD EPYC, Intel Xeon).", "r²SCAN response to a field in VASP, with no result, 3 runs: 5,016 to 10,720 s each on 16 vCPUs (AMD EPYC, Intel Xeon)."]}